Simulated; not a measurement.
{"formula": "CaCo2Ga", "space_group": "P6_3/mmc", "property": "plasma frequency and Fermi velocity", "method": {"name": "r²SCAN", "program": "The DFT code and BoltzTraP2 26.3.1", "known_error": "In our tests on 28 metals, its plasma frequencies missed the measured ones by 13% in the median and were mostly too high, most of all in the magnets Fe and FeSn, at 1.7 and 2.6 times the measured."}, "notes": ["BoltzTraP2 interpolated the bands from 3128 irreducible k-points. The sums over the Fermi surface are at 300 K, without spin–orbit coupling. The plasma frequency is Drude's, unscreened. All electrons are taken to have one mean free path λ, which isn't calculated. Correlations that make electrons heavier are left out.", "These are the figures of the magnetic order that is given, and can change much with that order.", "The remaining notes are on the crystal's structure and ground state.", "r²SCAN puts the magnetic metals Cr, Fe and Co too low in energy beside many of their compounds, so one that has been made can seem unstable, most of all where that element is among its competing phases.", "r²SCAN can give a metal moments that are too large, or that the real one lacks, and can choose the wrong order."], "caution": "The crystal's structure or ground state is in some doubt; see the notes after the results.", "structure": {"cell": {"a": 4.133, "c": 10.177}, "sites": [["Ca", "2c", "1/3", "2/3", 0.25], ["Co", "4f", "1/3", "2/3", 0.5194], ["Ga", "2a", 0, 0, 0]], "relaxed_in": "r²SCAN", "starting_structure": "a calculated one from the Alexandria database"}, "values": {"plasma_frequency_eV": 4.69, "rms_fermi_velocity_1e5_m_per_s": 6.71, "resistivity_times_mean_free_path_1e-16_ohm_m2": 16.7, "lowest_plasma_frequency_eV": 1.04, "highest_plasma_frequency_eV": 5.69, "resistivity_times_mean_free_path_along_best_axis_1e-16_ohm_m2": 11.5, "resistivity_times_mean_free_path_along_worst_axis_1e-16_ohm_m2": 200}, "ground_state": {"method": "r²SCAN", "program": "dft", "energy_above_hull_meV_per_atom": 105, "magnetic_order": "antiferromagnetic", "kind_of_order_is_decided_in_this_method": false}, "notes_on_the_results": {"notes": ["The plasma frequency is 5.69 eV in the ab plane and 1.04 along c, with a root mean square of 4.69. On their own k-mesh, these sums have 0.35 states per eV and atom at the Fermi level.", "The resistivity times λ is 11.5 × 10⁻¹⁶ Ω m² in the ab plane and 200 along c, with a harmonic mean of 16.7.", "The remaining notes are on the crystal's structure and ground state.", "The magnetic order is undecided, since the lowest states are too close to rank with confidence."]}, "run_times": {"this_property": ["r²SCAN single point with band energies, 13 runs (8 atoms, 720 k-points, spin-polarised): from 13 s (bands at 576 k-points) to 33 s (bands at 782 k-points) on 16 vCPUs, summing to 4.5 min.", "BoltzTraP2, band interpolation and Boltzmann transport, 5 runs (8 atoms, 8 bands): from 6 s (68 irreducible k-points) to 72 s (3,128 irreducible k-points) on 4 vCPUs (AMD EPYC), summing to 1.8 min.", "Together these used 80 vCPU-minutes."]}}